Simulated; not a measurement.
{"formula": "Cs2CaRuH6", "space_group": "P-3m1", "property": "electric field gradients and quadrupole couplings", "method": {"name": "r²SCAN", "program": "dft", "known_error": "In our tests on 74 crystals, 83 quadrupole couplings of various elements lay typically 10% from the measured ones, and within 25% four times in five, though small ones can be far off."}, "notes": ["The gradients are for atoms at rest. Vzz is the tensor's principal value of largest size. A coupling is the size of eQVzz/h, for the isotope's tabulated quadrupole moment Q (Stone, IAEA, INDC(NDS)-0833, 2021).", "Our tests had no ²H.", "The remaining notes are on the crystal's structure and ground state.", "The gap in r²SCAN is typically 20 to 30% too narrow, by our tests."], "structure": {"cell": {"a": 6.556, "c": 5.551}, "sites": [["Cs", "2d", "1/3", "2/3", 0.3371], ["Ca", "1a", 0, 0, 0], ["Ru", "1b", 0, 0, 0.5], ["H", "6i", 0.1268, 0.8732, 0.6782]], "relaxed_in": "r²SCAN", "starting_structure": "a calculated one from the Alexandria database"}, "values": {"sites": {"Cs": {"Vzz_1e21_V_per_m2": 11.7, "asymmetry": 0.0, "isotope": "133Cs", "quadrupole_coupling_size_MHz": 0.967, "highest_NQR_line_MHz": 0.207}, "Ca": {"Vzz_1e21_V_per_m2": -10.8, "asymmetry": 0.0, "Vzz_axis": "along c", "isotope": "43Ca", "quadrupole_coupling_size_MHz": 10.7, "highest_NQR_line_MHz": 2.29}, "Ru": {"Vzz_1e21_V_per_m2": 3.4, "asymmetry": 0.0, "isotope": "101Ru", "quadrupole_coupling_size_MHz": 37.9, "highest_NQR_line_MHz": 11.4}, "H": {"Vzz_1e21_V_per_m2": 0.78, "asymmetry": 0.41, "isotope": "2H", "quadrupole_coupling_size_MHz": 0.054, "highest_NQR_line_MHz": 0.046}}}, "ground_state": {"method": "r²SCAN", "program": "dft", "energy_above_hull_meV_per_atom": 68, "magnetic_order": "none"}, "run_times": {"this_property": ["r²SCAN single point with electric field gradients (10 atoms, 243 k-points): 8 s on 4 vCPUs (Intel Xeon)."]}}